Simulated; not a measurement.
{"formula": "SrAu10In", "space_group": "Pmmm", "property": "Mössbauer parameters", "of": {"nucleus": "197Au"}, "method": {"name": "r²SCAN", "program": "dft", "known_error": "Those of linear gold(I) were 11 to 38% too small, and those of square-planar gold(III) up to 1.9 mm/s off, most of all where the measured one is near zero."}, "notes": ["Spin–orbit coupling is left out, which can move the gradients at and beside Au and In. In our tests it moved some heavy elements' by next to nothing, and Bi's in Bi₂Se₃ by over half."], "structure": {"cell": {"a": 4.66, "b": 5.638, "c": 9.578}, "sites": [["Sr", "1a", 0, 0, 0], ["Au", "1d", 0.5, 0, 0.5], ["Au", "1f", 0.5, 0.5, 0], ["Au", "2q", 0, 0, 0.3411], ["Au", "2r", 0, 0.5, 0.1909], ["Au", "4v", 0.5, 0.2429, 0.2426], ["In", "1g", 0, 0.5, 0.5]], "relaxed_in": "r²SCAN", "starting_structure": "a calculated one from the Alexandria database"}, "values": {"sites": {"Au1": {"isomer_shift_mm_per_s": null, "quadrupole_splitting_mm_per_s": 3.18, "Vzz_1e21_V_per_m2": 28.4, "asymmetry": 0.59, "Vzz_axis": "along b"}, "Au2": {"isomer_shift_mm_per_s": null, "quadrupole_splitting_mm_per_s": -2.76, "Vzz_1e21_V_per_m2": -25.6, "asymmetry": 0.33, "Vzz_axis": "along c"}, "Au3": {"isomer_shift_mm_per_s": null, "quadrupole_splitting_mm_per_s": -2.23, "Vzz_1e21_V_per_m2": -21.0, "asymmetry": 0.02, "Vzz_axis": "along a"}, "Au4": {"isomer_shift_mm_per_s": null, "quadrupole_splitting_mm_per_s": -2.53, "Vzz_1e21_V_per_m2": -23.0, "asymmetry": 0.5, "Vzz_axis": "along a"}, "Au5": {"isomer_shift_mm_per_s": null, "quadrupole_splitting_mm_per_s": 3.07, "Vzz_1e21_V_per_m2": 26.5, "asymmetry": 0.75, "Vzz_axis": "at 61° to its shortest bond (to Au)"}}}, "ground_state": {"method": "r²SCAN", "program": "dft", "energy_above_hull_meV_per_atom": 38, "magnetic_order": "none"}, "notes_on_the_results": {"notes": ["The parameters are for atoms at rest. Velocities are for the γ ray of 77.3 keV. The splitting has the sign of eQVzz, for the ground level's tabulated quadrupole moment Q of +547 mb (Stone, IAEA, INDC(NDS)-0833, 2021). A site's number counts its element's sites in the structure's order.", "At Au1 the isomer shift comes out as +0.82 mm/s.", "At Au2 the isomer shift comes out as +0.91 mm/s.", "At Au3 the isomer shift comes out as +0.92 mm/s.", "At Au4 the isomer shift comes out as +1.63 mm/s.", "At Au5 the isomer shift comes out as +0.91 mm/s.", "By Löwdin's projections in the DFT code, Au1's d orbitals hold 9.75 electrons, and dxy + dx²−y² − (dxz + dyz)/2 − dz² is −0.05, with z along the axis of Vzz; Au2's d orbitals hold 9.73 electrons, and dxy + dx²−y² − (dxz + dyz)/2 − dz² is +0.05, with z along the axis of Vzz; Au5's d orbitals hold 9.74 electrons, and dxy + dx²−y² − (dxz + dyz)/2 − dz² is −0.04, with z along the axis of Vzz. These counts move charge from anions to cations, so they compare only between sites with like neighbours, and to about 0.03 electron. A positive imbalance makes Vzz more positive, but uneven p orbitals, which aren't counted, often outweigh it.", "The isomer shift is against a source in Pt, from the density at the nucleus by a straight line that is fitted to the measured shifts of 12 sites. It misses those by nearly a fifth of their range, so the shift isn't given as a value."]}, "run_times": {"this_property": ["r²SCAN single point with electric field gradients (12 atoms, 770 k-points): 86 s on 4 vCPUs (Intel Xeon).", "r²SCAN single point with electric field gradients on a coarser k-mesh as a check (12 atoms, 378 k-points): 42 s on 4 vCPUs (Intel Xeon).", "r²SCAN single point (12 atoms, 378 k-points): 23 s on 16 vCPUs (Intel Xeon).", "Together these used 15 vCPU-minutes."]}}